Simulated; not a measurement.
{"series": "O at the asymmetric 52.2° boundary (3 -4 0)/(2 -11 10) (Σ75) of RuAl (CsCl type)", "what_changes": "the coverage", "about": "These values are gathered from the members' own records, and the series may have further members that aren't given here. A pair of members is compared in the methods that have both. The methods disagree on it if two put it in opposite orders, each by more than any stated margin, and it's otherwise too close to tell if one is within that margin. Signs are counted likewise. A percentage is null where the mean size is within the margin. Agreement between methods doesn't show that they're right.", "quantities": [{"quantity": "the added specific resistance at 300 K, in fΩ m²", "methods_and_checks": ["Plane-wave DFT, of one flat boundary in a small repeat, which r²SCAN relaxed from learned potentials' proposals. Clean, it has about 1.3 fΩ m² in r²SCAN. A resistance is from the Landauer transmission, and leaves out the perfect crystals' ballistic one. We found no usable measurement of what a known amount of an impurity adds to a boundary's resistance. On elemental metals' clean boundaries this method missed its lab check, as in earlier studies, since real polycrystals resisted up to several times as much. These energies haven't been compared with measurements."], "members": [{"member": "1.5 per nm²", "r²SCAN": 0.17, "PBEsol": 0.162, "LAK": 0.182}, {"member": "3.0 per nm²", "r²SCAN": 0.244, "PBEsol": 0.212, "LAK": 0.285}, {"member": "4.5 per nm²", "note": "The host has changed its form, which the added resistance includes. With the guests taken out again, r²SCAN relaxes it to 4.47 eV a repeat above the clean form, where it has 1.82 fΩ m² against the clean form's 1.34. Fewer than two of the independent searches ended on a form that r²SCAN puts within 0.03 J/m² of this one, so a lower one may well exist. Moments lower the cell with its guests by 0.03 eV in r²SCAN (with up to 0.5 μB). Not every method gains by them, so they may be a functional's error. The energy takes that state, unrelaxed, but the structure and the resistance are those of the higher state without spin.", "r²SCAN": 0.77, "PBEsol": 0.64, "LAK": 0.91}], "agreement": {"margin": 0.02, "all methods": {"on_each_member's_sign": {"agree": 3, "disagree": 0}, "on_each_pair's_order": {"agree": 3, "disagree": 0}}, "PBEsol against r²SCAN": {"on_each_member's_sign": {"agree": 3, "disagree": 0}, "on_each_pair's_order": {"agree": 3, "disagree": 0}, "mean_difference": -0.0567, "mean_absolute_difference_as_percent_of_the_mean_size": 14.4, "mean_absolute_difference_in_changes_between_members_as_percent_of_their_mean_size": 20.3}, "LAK against r²SCAN": {"on_each_member's_sign": {"agree": 3, "disagree": 0}, "on_each_pair's_order": {"agree": 3, "disagree": 0}, "mean_difference": 0.0643, "mean_absolute_difference_as_percent_of_the_mean_size": 16.3, "mean_absolute_difference_in_changes_between_members_as_percent_of_their_mean_size": 21.3}}}, {"quantity": "the segregation energy from the bulk, in eV for each guest, which favours the boundary if negative", "methods_and_checks": ["Plane-wave DFT, of one flat boundary in a small repeat, which r²SCAN relaxed from learned potentials' proposals. Clean, it has about 1.3 fΩ m² in r²SCAN. A resistance is from the Landauer transmission, and leaves out the perfect crystals' ballistic one. We found no usable measurement of what a known amount of an impurity adds to a boundary's resistance. On elemental metals' clean boundaries this method missed its lab check, as in earlier studies, since real polycrystals resisted up to several times as much. These energies haven't been compared with measurements."], "members": [{"member": "1.5 per nm²", "r²SCAN": -1.82, "PBEsol": -1.86, "RPBE": -1.84}, {"member": "3.0 per nm²", "r²SCAN": -1.57, "PBEsol": -1.64, "RPBE": -1.64}, {"member": "4.5 per nm²", "note": "The host has changed its form, which the added resistance includes. With the guests taken out again, r²SCAN relaxes it to 4.47 eV a repeat above the clean form, where it has 1.82 fΩ m² against the clean form's 1.34. Fewer than two of the independent searches ended on a form that r²SCAN puts within 0.03 J/m² of this one, so a lower one may well exist. Moments lower the cell with its guests by 0.03 eV in r²SCAN (with up to 0.5 μB). Not every method gains by them, so they may be a functional's error. The energy takes that state, unrelaxed, but the structure and the resistance are those of the higher state without spin.", "r²SCAN": -2.19, "PBEsol": -2.12, "RPBE": -2.25}], "agreement": {"margin": 0.1, "all methods": {"on_each_member's_sign": {"agree": 3, "disagree": 0}, "on_each_pair's_order": {"agree": 3, "disagree": 0}}, "PBEsol against r²SCAN": {"on_each_member's_sign": {"agree": 3, "disagree": 0}, "on_each_pair's_order": {"agree": 3, "disagree": 0}, "mean_difference": -0.0133, "mean_absolute_difference_as_percent_of_the_mean_size": 3.2, "mean_absolute_difference_in_changes_between_members_as_percent_of_their_mean_size": 22.6}, "RPBE against r²SCAN": {"on_each_member's_sign": {"agree": 3, "disagree": 0}, "on_each_pair's_order": {"agree": 3, "disagree": 0}, "mean_difference": -0.05, "mean_absolute_difference_as_percent_of_the_mean_size": 2.7, "mean_absolute_difference_in_changes_between_members_as_percent_of_their_mean_size": 8.1}}}]}